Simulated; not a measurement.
{"formula": "La6YMg2", "space_group": "Fmmm", "property": "Bader charges", "method": {"name": "r²SCAN, with Bader's analysis of the density", "program": "our DFT code", "known_error": "In our tests on over 100 crystals, our DFT code's and VASP's mean charges of an element differed by 0.01 e in the median, and by about 0.3 e at most, in perchlorates, where our DFT code's match a calculation with all the electrons."}, "notes": ["Sites are numbered by element in the order of the structure's list, and are given only where an element's atoms differ by 0.05 e or more.", "A Bader charge is not an oxidation state: in a salt it's usually smaller, and in an alloy it also counts how the atoms share the space.", "Our own script averages the atoms' charges, and gives any maximum of the density on a bond between two like atoms of a non-metal or metalloid to those atoms.", "Electrons between the atoms, as in an electride, count as an atom's unless the density has a maximum there."], "caution": "The crystal's structure or ground state is in some doubt; see the notes after the results.", "structure": {"cell": {"a": 5.75, "b": 12.48, "c": 17.481}, "sites": [["La", "8h", 0, 0.3367, 0], ["La", "16m", 0, 0.1511, 0.1735], ["Y", "4a", 0, 0, 0], ["Mg", "8i", 0, 0, 0.3431]], "relaxed_in": "r²SCAN", "starting_structure": "a calculated one from the Alexandria database"}, "values": {"mean_charges_e": {"La": 0.25, "Y": -0.15, "Mg": -0.68}, "charges_of_unlike_sites_e": {"La1": 0.15, "La2": 0.3}, "mean_basin_volumes_Å3": {"La": 36.2, "Y": 34.8, "Mg": 30.8}}, "ground_state": {"method": "r²SCAN", "program": "our DFT code", "energy_above_hull_meV_per_atom": 59, "magnetic_order": "ferrimagnetic", "kind_of_order_is_decided_in_this_method": false}, "notes_on_the_results": {"notes": ["The remaining notes are on the crystal's structure and ground state.", "The magnetic order is undecided, since the lowest states are too close to rank with confidence. DFT often gives a metal weak moments that the real one lacks, so this one's may not be real."]}, "run_times": {"this_property": ["Our DFT code, r²SCAN single point with Bader charges, 2 runs (9 atoms, 324 k-points, spin-polarised): 1.7 to 5.5 min each on 16 vCPUs (AMD EPYC)."]}}